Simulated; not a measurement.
{"formula": "Er2CoGa8", "space_group": "P4/mmm", "property": "relaxed structure and formation energy", "method": {"name": "r²SCAN", "program": "our DFT code", "known_error": "On compounds of trivalent lanthanides with 4f in the core in our tests, it missed measured volumes by 1.5% and five formation enthalpies by 0.1 eV per atom on average. Its competing phases and elements may have used one too. Put on one zero, their energies agreed within 0.13 meV per atom in nine of ten, but about one magnetic run in fifty ended in another state."}, "notes": ["A learned potential took the relaxation's first steps, and DFT finished it. No distortion of lower symmetry was looked for, except any that an order of spins or orbitals brings, so the crystal may be unstable against one.", "The hull is built from a list of measured and predicted phases of these elements, in the same method. Most of those were relaxed by a learned potential and then loosely by DFT, which in a few left the potential's cell as it was.", "The states at the Fermi level are averaged over about 0.1 eV.", "A label such as Ga1 counts that element's sites, in the structure's order.", "Our list of phases has no other structure of this formula, so none was compared.", "Er is calculated as trivalent, with its 4f electrons held in the core, so their moment and levels are left out. Its PAW file is pslibrary's, regenerated with an added f projector that was set by agreement with VASP.", "Holding 4f in the core leaves false steps in formation energy from one lanthanide to the next. The energy above the hull mostly cancels these steps. r²SCAN puts the magnetic metals Cr, Fe and Co too low in energy beside many of their compounds, so one that has been made can seem unstable, most of all where that element is among its competing phases. In our tests, the formation energies of CoSb, Co₂P, Zr₂Co, HfCo₂, FeGe, FeSi and Cr₃Si lay about 0.1 to 0.2 eV per atom above measured ones, but those of Pt's alloys with Cr or Fe (CrPt₃, FePt, FePt₃ and Fe₃Pt) lay about as far below. A frozen 4f shell overstates the lanthanides' contraction. In our r²SCAN tests against measured cells, insulators' volumes were typically 2% too large with Pr or Nd and 1 to 2% too small with Dy to Tm, against 0.5% too large with Y, La or Lu."], "values": {"formation_energy_eV_per_atom": -0.489, "energy_above_hull_meV_per_atom": 6, "band_gap_eV": 0.0, "states_at_fermi_level_per_eV_per_atom": 0.32, "unenhanced_sommerfeld_coefficient_mJ_per_K2_per_mol_of_atoms": 0.76, "density_g_per_cm3": 8.29, "volume_Å3_per_atom": 17.32, "magnetic_order_without_4f_moments": "none", "dimensions_of_bonding": 3, "is_polar": false, "nearest_neighbours_Å": {"Co–Ga": 2.45, "Ga–Ga": 2.55, "Er–Ga": 2.94}, "neighbours": {"Er": "12 Ga (4 at 2.94, 4 at 2.95 and 4 at 2.97 Å)", "Co": "8 Ga at 2.45 Å [cube]", "Ga1": "8 Ga (4 at 2.95 and 4 at 3.00 Å) and 4 Er at 2.97 Å [cuboctahedron]", "Ga2": "8 Ga (4 at 2.92 and 4 at 3.00 Å) and 4 Er at 2.95 Å [cuboctahedron]", "Ga3": "2 Co at 2.45 Å, 7 Ga (1 at 2.55, 2 at 2.92 and 4 at 2.95 Å) and 2 Er at 2.94 Å"}, "shortest_distances_of_other_pairs_Å": {"Er–Co": 3.35}, "lowest_mixture_of_other_formulas": [{"formula": "Er4Co3Ga16", "space_group": "P4/mmm", "share_of_atoms": 0.697, "formation_energy_eV_per_atom": -0.514, "structure_is_from": "the Materials Project"}, {"formula": "ErGa3", "space_group": "P6_3/mmc", "share_of_atoms": 0.162, "formation_energy_eV_per_atom": -0.559, "structure_is_from": "the Materials Project"}, {"formula": "ErGa6", "space_group": "P4/nbm", "share_of_atoms": 0.141, "formation_energy_eV_per_atom": -0.324, "structure_is_from": "the Materials Project"}], "energy_above_that_mixture_meV_per_atom": 6}, "structure": {"cell": {"a": 4.176, "c": 10.925}, "sites": [["Er", "2g", 0, 0, 0.3062], ["Co", "1a", 0, 0, 0], ["Ga", "2e", 0, 0.5, 0.5], ["Ga", "2h", 0.5, 0.5, 0.3028], ["Ga", "4i", 0, 0.5, 0.1165]], "relaxed_in": "r²SCAN", "before_relaxation": {"source": "a calculated one from the Materials Project", "space_group": "P4/mmm", "cell": {"a": 4.17, "c": 10.967}, "sites": [["Er", "2g", 0, 0, 0.3057], ["Co", "1a", 0, 0, 0], ["Ga", "2e", 0, 0.5, 0.5], ["Ga", "2h", 0.5, 0.5, 0.305], ["Ga", "4i", 0, 0.5, 0.1159]]}}, "measured": ["The measured magnetic order of its Er atoms is antiferromagnetic, k = (0, 1/2, 0), at 0.3 K, by neutron diffraction, on a powder (Johnson et al., arXiv:1106.4742, 2011). The calculation holds the 4f electrons of Er in the core, and so leaves out their moments.", "The measured ordered moment of its Er atoms is 4.71 μB, at 0.3 K, by neutron diffraction, on a powder (Johnson et al., arXiv:1106.4742, 2011). The calculation holds the 4f electrons of Er in the core, and so leaves out their moments.", "The measured Néel temperature of its Er atoms is 3 K, by neutron diffraction, on a powder (Johnson et al., arXiv:1106.4742, 2011). The calculation holds the 4f electrons of Er in the core, and so leaves out their moments.", "The measured direction of the moments of its Er atoms is along [100], at 2 K, by magnetisation measurements, on a single crystal (Joshi et al., arXiv:0801.4518, 2008). The calculation holds the 4f electrons of Er in the core, and so leaves out their moments.", "The measured Weiss temperature is −7.13 K, a mean over directions, from the magnetic susceptibility, on a single crystal (Joshi et al., arXiv:0801.4518, 2008). The calculation holds the 4f electrons of Er in the core, and so leaves out their moments.", "The measured effective moment of the f ion is 9.59 μB, along c, from the magnetic susceptibility, on a single crystal (Joshi et al., arXiv:0801.4518, 2008).", "The measured effective moment of the f ion is 9.5 μB, in the basal plane, with the field along a, from the magnetic susceptibility, on a single crystal (Joshi et al., arXiv:0801.4518, 2008).", "A real order can be non-collinear, or repeat over a longer distance than any of the few arrangements that are calculated.", "An ordered moment that is measured by neutrons includes the orbital part, and in an antiferromagnet is lowered by zero-point fluctuations of the spins, while a calculated one is the spin within a sphere."], "notes_on_the_results": {"notes": ["The formation energy is relative to hcp Er (taken without spin, though weak 5d moments would lower it by about 20 meV per atom), ferromagnetic fcc Co (lower in r²SCAN than its usual form) and α-Ga.", "The ErGa₃ in the mixture lies 14 meV per atom below a measured form, which is in space group Pm-3m (COD 1525486).", "The relaxed crystal is itself among the listed phases, one from the Materials Project, and the Materials Project or the COD lists a sample in its space group.", "No lower state came from starting with parallel or opposed spins."]}, "run_times": {"relaxation_and_ground_state": ["The learned potential PET-OMat, first guess at the structure, which DFT may not use (11 atoms): 7 s on 4 vCPUs (Intel Xeon).", "Our DFT code, r²SCAN single point, 7 runs (11 atoms): from 11 s (196 k-points, light settings) to 19 s (432 k-points) on 4 vCPUs (AMD EPYC), summing to 1.7 min.", "Our DFT code, r²SCAN single point, 3 runs (22 atoms, spin-polarised, light settings): from 20 s (98 k-points) to 27 s (128 k-points) on 16 vCPUs (AMD EPYC), summing to 68 s.", "Our DFT code, r²SCAN relaxation (11 atoms, 196 k-points, 5 steps): 10 s on 16 vCPUs (AMD EPYC).", "Our DFT code, r²SCAN single point with band energies (11 atoms, 256 k-points, bands at 115 k-points): 10 s on 16 vCPUs (AMD EPYC).", "Together these used 31 vCPU-minutes."]}}